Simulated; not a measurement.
{"fragment": "SiH3Cl", "formula": "SiH3Cl", "covered_by": "PF3*, 3 in the cell, or 2.6 a nm²", "face": "NiSi(111)", "about": "Part of a network of reactions for the thermal atomic layer deposition of NiSi on itself. The slab was cut from the crystal at rev-vdW-DF2's lattice (a = 5.156, b = 3.364, c = 5.600 Å), and is 8.2 Å thick, with its lowest 57% of atoms held and Ni and Si outermost. In rev-vdW-DF2 it had the lowest surface energy, by only 1 to 3%, of 39 endings of 9 low-index faces that aren't polar, each in its smallest cell, at chemical potentials midway between those of the film's equilibria with its two neighbouring solids. In rev-vdW-DF2's tests of this slab with Cl, CO and an adatom, a finer k-mesh than the energies' moved an energy of adsorption by up to 0.01 eV (0.8%), a wider cell (where the site was the same) by 0.009 eV (0.7%), and more held layers by 0.03 eV (2.3%), where the percentages are of those energies' mean size.", "method": "Plane-wave PAW DFT in our DFT code. rev-vdW-DF2 made the structures and vibrations, from starts that learned potentials proposed, and r²SCAN+rVV10, optB88-vdW and RPBE are single points on those structures. optB88-vdW is close kin to rev-vdW-DF2, so their agreement shows little. RPBE has no dispersion, so it binds large fragments too weakly, to the slab and to each other. A star marks what is adsorbed. Energies are electronic, with no zero-point energy unless they say so. PET-MAD ran with D3 dispersion. The slab is Ni42Si48, with its lowest 51 atoms held, in a cell of 1.16 nm² by 27.5 Å, with a dipole correction. Its k-mesh is 2×2 shifted for structures and 3×3 shifted for energies, which are extrapolated from a Gaussian smearing of 0.2 eV. Each energy had a search for lower electronic states. rev-vdW-DF2's also tested for a magnet, and the other methods have spin only where it found one. In a bond or a structure the slab's atoms are marked (s) and the layer's (l), and z is from the slab's highest atom under the layer alone. Atoms count as bonded within 1.22 times the sum of their covalent radii plus 0.1 Å, and hollows of different stacking aren't told apart. Wavenumbers are with the slab held still, so by the reduced mass the stretch of a bond to one of its atoms is too low, by up to about half where that atom is much the lighter. The layer is held still too, so the stretch of a heavy atom's bond to one of its light atoms can be several times too low. The layer's copies are spectators, and whatever the equation names is added to them. Every structure has that same count, which stay whole on the slab but are arranged anew, and its energy is taken against the layer alone, as its own search arranged it, which needn't be the lowest way. What is added can squeeze the spectators into the rest of a small cell, which can cost more than on a wide face at this coverage. Only a metal atom that is added, bare or in a complex, may bond to spectators, and not if one of its ligands is their like. Any other bond to one counts as another species, and so as another step. Whether such a layer would form, or last at a process's temperature, isn't tested here.", "the_layer_alone_in_rev-vdW-DF2": {"copies_by_their_bonds": {"P to 1 Ni": 3}}, "known_errors": ["Against 9 binding energies of H, O and small molecules on Ru, Rh and Ir, derived from measurements, the mean absolute error was 0.33 eV (29% of the mean size) in rev-vdW-DF2, 0.49 (43%) in r²SCAN+rVV10, 0.33 (29%) in optB88-vdW and 0.29 (25%) in RPBE. In rev-vdW-DF2, all of them were too strong. RPBE's error is mostly that of NH₃ and two alkanes, which it binds too weakly or not at all. In rev-vdW-DF2, 7 differences between them of over 0.2 eV (0.61 on average) were 25% off, and 100% had the right sign. So rev-vdW-DF2 missed our pass mark (0.2 eV and 25%, with differences under 50% off and 85% right in sign). Trends between faces are barely tested. No measured case had a halogen, a precursor or a large ligand, or was on Mo or a compound.", "That check is of clean faces. Among spectators only two values were checked, water's binding among O on Ru and CO's barrier to burning among O on Rh (with 0.44 of a layer, against the measured 0.5), and the mean absolute error was 0.18 eV (20% of the mean size) in rev-vdW-DF2, 0.33 (37%) in r²SCAN+rVV10, 0.18 (21%) in optB88-vdW and 0.27 (30%) in RPBE. These are too few for a pass.", "A lower arrangement may exist. A fragment that is no step's reactant has seldom had such a start.", "Of 161 random states and tops on covered faces, a search twice as long from another seed found one lower by over 0.1 eV for 29 (18%), by 1.12 eV at most, and only a higher one for 25. It found one for 1 of the 2 that had none.", "In 14 random cases with no spin in the narrower cells, VASP's r²SCAN+rVV10 gave the saddles' heights over their two ends within 0.008 eV of this program's on average (1.0% of their mean size), and 0.04 eV at worst."], "search": "The learned potential PET-MAD relaxed 56 starts, and then 96 changes to the lowest. The starts brought the free molecule down onto the layer or into a hole in it, or took its poses from the clean face, so a lower form may lie behind a barrier. Some were set aside, as it broke up (2 starts). Another learned potential relaxed the lowest again. DFT relaxed 5 of the proposed structures.", "reaction": "SiH3Cl(g) → SiH3Cl*", "its_energy_eV": {"covered": {"rev-vdW-DF2": -0.35, "r²SCAN+rVV10": -0.42, "optB88-vdW": -0.46, "RPBE": 0.46, "range": "0.92 eV, 218% of their mean size (0.11 eV without RPBE)", "signs": "differ, but only by RPBE's"}, "clean": {"rev-vdW-DF2": -0.35, "r²SCAN+rVV10": -0.37, "optB88-vdW": -0.41, "RPBE": 0.18}}, "rise_from_the_clean_face_eV": {"rev-vdW-DF2": 0.0, "r²SCAN+rVV10": -0.05, "optB88-vdW": -0.05, "RPBE": 0.28, "range": "0.33 eV, of values near zero (0.05 eV without RPBE)", "signs": "differ, but only by RPBE's"}, "entrance": "PET-MAD pressed the molecule through the layer onto the slab and lifted it off in several ways, and DFT relaxed only the highest point of the lowest one or two, with the height of its centre held and springs that keep its bonds from stretching far, which can raise it. A point whose layer then moved by over 0.8 Å is passed over, so the easiest way in may be lower. It lay 4.7 Å from the slab, and at 0.24 eV against the free molecule in rev-vdW-DF2. It was still 1.4 Å above the layer there, so that energy probably comes from bending the molecule or rearranging the layer, which weren't told apart. It may be a real cost of getting ready to bind, or may be the search's. The layer moved by up to 0.7 Å in that relaxation, so a point further in may lie higher.", "in_rev-vdW-DF2": {"bonded": "no bond to the slab", "bonded_on_the_clean_face": "no bond to the slab", "bonds_to_the_slab_Å": "none, and the nearest contact is 2.62 Å", "own_bonds_Å": {"Si1–H2": 1.49, "Si1–H3": 1.48, "Si1–H4": 1.5, "Si1–Cl5": 2.07}, "bader_charge_e": 0.03, "bader_charges_e": {"Si1": 2.68, "H2": -0.63, "H3": -0.63, "H4": -0.65, "Cl5": -0.74}, "work_function_eV": {"the_layer_alone": 5.04, "with_it": 4.85}, "wavenumbers_cm-1": "41 67 68 91 106 163 515 643 685 884 899 912 2083 2191 2212", "to_the_nearest_spectators_Å": ["Si1–F(l) 2.99", "Si1–F(l) 3.23", "Cl5–P(l) 3.82"], "structure_Å": "Si1 0.00 0.00 3.25; H2 -0.76 -0.46 4.44; H3 1.44 -0.37 3.32; H4 -0.62 -0.54 1.99; Cl5 -0.11 2.06 3.13; F(l) 0.32 -2.96 2.97; F(l) -3.12 0.79 2.91; P(l) 3.45 2.96 2.05"}, "doubts": ["Some of these results are doubtful; see the notes after them."], "notes_on_the_results": {"doubts": ["In rev-vdW-DF2 1 of 5 starts of SiH3Cl* didn't stay as they were. The lowest of those became SiH2Cl* + H*, 0.22 eV below the given state, which may be short-lived."]}, "run_times": ["a search for a fragment's layers with the learned potential PET-MAD (126 atoms): 3,081 s on 16 vCPUs (AMD EPYC).", "anneals by molecular dynamics, and relaxations with a learned potential, and not DFT (102 atoms): 28 s on one shared H100.", "relaxations with a learned potential, and not DFT, 2 runs (102 to 107 atoms): 2 to 3 s each on one shared H100.", "rev-vdW-DF2 relaxation of a slab in our DFT code, 9 runs (102 to 107 atoms): 90 to 390 s each on 16 vCPUs (AMD EPYC, Intel Xeon).", "rev-vdW-DF2 single point on a slab in our DFT code, with a search for lower electronic states, 5 runs (102 to 107 atoms): 22 to 751 s each on 16 vCPUs (AMD EPYC, Intel Xeon).", "a search for a fragment's poses with the learned potential PET-MAD (95 atoms): 294 s on 16 vCPUs (AMD EPYC).", "a search for a fragment's poses among spectators with the learned potential PET-MAD (107 atoms): 1,242 s on 16 vCPUs (AMD EPYC).", "r²SCAN+rVV10 single point on a slab in our DFT code, with a search for lower electronic states, 3 runs (102 to 107 atoms): 396 to 473 s each on 16 vCPUs (Intel Xeon).", "optB88-vdW single point on a slab in our DFT code, with a search for lower electronic states, 3 runs (102 to 107 atoms): 63 to 190 s each on 16 vCPUs (AMD EPYC, Intel Xeon).", "RPBE single point on a slab in our DFT code, with a search for lower electronic states, 3 runs (102 to 107 atoms): 58 to 80 s each on 16 vCPUs (AMD EPYC, Intel Xeon).", "rev-vdW-DF2 force constants of an adsorbate by finite differences in our DFT code (107 atoms): 1,771 s on 16 vCPUs (Intel Xeon).", "rev-vdW-DF2 relaxation with a molecule's height held in our DFT code, with the learned potential PET-MAD choosing the steps, 2 runs (107 atoms): 167 to 856 s each on 16 vCPUs (Intel Xeon)."]}